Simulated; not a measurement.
{"formula": "RbCeZn2Cl8", "space_group": "R-3", "property": "effective masses", "method": {"name": "r²SCAN+U without spin–orbit coupling or phonons, as the bare bands' conductivity masses, averaged over each edge's carriers at 300 K", "program": "The DFT code and BoltzTraP2 26.3.1"}, "notes": ["A carrier's mass is the harmonic mean over directions.", "The distance to the next band is the least at one k-point, among the states within 0.1 eV of the edge.", "A density-of-states mass is that of one band with both spins which would hold as many carriers.", "The moments are held in their order, which a real crystal may have lost at 300 K. Another order, even of nearly the same energy, can halve or double a heavy mass.", "Values are capped at 50 mₑ. A heavier mass is only rough, and the interpolation's noise can make it far too light.", "These masses can depend strongly on the U, and with the same U two codes differed by a quarter in one of our tests. Real carriers in such a crystal may hop as small polarons, which are left out.", "Coordinates of k are in the reciprocal axes of the conventional cell.", "The remaining notes are on the crystal's structure and ground state.", "In our tests on UO₂, CeO₂ and CeF₃, the gap in r²SCAN+U was about 1 to 3 eV too narrow (against the measured gaps in Chen and Kaltsoyannis, J. Phys. Chem. C 126, 11426, 2022; Lukens et al., Chemical Science, 2023; and Itoh et al., Journal of Luminescence, 2009).", "r²SCAN+U can choose the wrong magnetic order, or give one to a crystal that really has none."], "caution": "Some of these results are doubtful; see the notes after them.", "structure": {"cell": {"a": 6.477, "c": 28.265}, "sites": [["Rb", "3a", 0, 0, 0], ["Ce", "3b", 0, 0, 0.5], ["Zn", "6c", 0, 0, 0.2548], ["Cl", "6c", 0, 0, 0.332], ["Cl", "18f", 0.0045, 0.3507, 0.5576]], "relaxed_in": "r²SCAN+U (U = 1 eV on Ce)", "starting_structure": "a calculated one from the Alexandria database"}, "values": {"electron_mass_mₑ": "over 50", "electron_masses_by_direction_mₑ": {"in the ab plane": "over 50", "along c": "over 50"}, "electron_density_of_states_mass_mₑ": 29, "effective_density_of_conduction_states_at_300_K_per_cm3": 3.8e+21, "conduction_bottom_at": "zone-boundary point k = (0.5, 0, 0.5)", "distance_to_the_next_conduction_band_of_its_spin_eV": 0.0, "distance_to_the_conduction_bottom_of_the_other_spin_eV": 0.83, "hole_mass_mₑ": "over 50", "hole_masses_by_direction_mₑ": {"in the ab plane": "over 50", "along c": "over 50"}, "hole_density_of_states_mass_mₑ": 23, "effective_density_of_valence_states_at_300_K_per_cm3": 2.7e+21, "valence_top_at": "zone-boundary point k = (0, 0, 1.5)", "distance_to_the_next_valence_band_of_its_spin_eV": 0.86, "distance_to_the_valence_top_of_the_other_spin_eV": 0.86}, "ground_state": {"method": "r²SCAN+U", "program": "dft", "energy_above_hull_meV_per_atom": 43, "magnetic_order": "ferromagnetic", "kind_of_order_is_decided_in_this_method": false}, "notes_on_the_results": {"notes": ["Electrons, whose edge lies at the zone-boundary point k = (0.5, 0, 0.5): 140 mₑ in the ab plane and 4500 along c, with a harmonic mean of 200. Their density-of-states mass, that of one band with both spins which would hold as many carriers as all their valleys do, is 28.7 mₑ. At the edge's own wavevector, the next band of its spin lies 0.02 eV higher. Among the states within 0.1 eV of the edge, that vertical distance falls to zero. The other spin's edge lies about 0.83 eV higher.", "The valence band comes within 0.02 eV of its top at the zone-boundary point k = (0.5, 0, 0.5) too.", "Holes, whose edge lies at the zone-boundary point k = (0, 0, 1.5): 12000 mₑ in the ab plane and 73000 along c, with a harmonic mean of 17000. Their band comes within 0.02 eV of that edge at the zone-boundary point k = (0.5, 0, 0.5), where the gap counts as direct. Their density-of-states mass, that of one band with both spins which would hold as many carriers as all their valleys do, is 22.6 mₑ. At the edge's own wavevector, the next band of its spin lies 0.99 eV lower. Among the states within 0.1 eV of the edge, that vertical distance falls to about 0.86 eV. The other spin's edge lies about 0.86 eV lower.", "The gap of these bands, 2.15 eV, is well under HSE06's, 4.86, so their edges may be other states than the real ones, or have other shapes.", "The conduction band may be cerium's 4f, which r²SCAN misplaces.", "The interpolation failed our checks on a uniform k-mesh of 196 points, so these masses are from one of 500, with any finer points near the band edges.", "The remaining notes are on the crystal's structure and ground state.", "The magnetic order is undecided, since the lowest states are too close to rank with confidence."], "on_the_method": {"known_error": "We have no test on magnets or on bands as narrow as its electrons' and holes', whose masses depend strongly on the functional and the U, and whose real carriers often hop as small polarons."}}, "run_times": {"this_property": ["r²SCAN+U single point with band energies, 8 runs (12 atoms, 200 k-points, spin-polarised): from 28 s (bands at 86 k-points) to 91 s (bands at 320 k-points) on 16 vCPUs (Intel Xeon), summing to 7.8 min.", "BoltzTraP2, band interpolation and Boltzmann transport, 2 runs (12 atoms, 4 bands): 3 s (35 irreducible k-points) and 3 s (86 irreducible k-points) on 4 vCPUs (AMD EPYC).", "Together these used 2.1 vCPU-hours."]}}